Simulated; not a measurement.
{"formula": "Ca3Ni4Si4", "space_group": "Immm", "property": "Bader charges", "method": {"name": "r²SCAN, with Bader's analysis of the density", "program": "our DFT code", "known_error": "In our tests on over 100 crystals, our DFT code's and VASP's mean charges of an element differed by 0.01 e in the median, and by about 0.3 e at most, in perchlorates, where our DFT code's match a calculation with all the electrons."}, "notes": ["Sites are numbered by element in the order of the structure's list, and are given only where an element's atoms differ by 0.05 e or more.", "A Bader charge is not an oxidation state: in a salt it's usually smaller, and in an alloy it also counts how the atoms share the space.", "Our own script averages the atoms' charges, and gives any maximum of the density on a bond between two like atoms of a non-metal or metalloid to those atoms.", "Electrons between the atoms, as in an electride, count as an atom's unless the density has a maximum there."], "caution": "The crystal's structure or ground state is in some doubt; see the notes after the results.", "structure": {"cell": {"a": 3.978, "b": 4.143, "c": 22.844}, "sites": [["Ca", "2a", 0, 0, 0], ["Ca", "4j", 0.5, 0, 0.148], ["Ni", "4i", 0, 0, 0.2479], ["Ni", "4j", 0.5, 0, 0.3989], ["Si", "4i", 0, 0, 0.4485], ["Si", "4j", 0.5, 0, 0.2983]], "relaxed_in": "r²SCAN", "starting_structure": "a calculated one from the Alexandria database"}, "values": {"mean_charges_e": {"Ca": 1.4, "Ni": -0.7, "Si": -0.35}, "charges_of_unlike_sites_e": {"Ni1": -0.58, "Ni2": -0.83, "Si1": -0.63, "Si2": -0.06}, "mean_basin_volumes_Å3": {"Ca": 13.1, "Ni": 17.5, "Si": 19.8}}, "ground_state": {"method": "r²SCAN", "program": "our DFT code", "energy_above_hull_meV_per_atom": 40, "magnetic_order": "none"}, "notes_on_the_results": {"notes": ["The remaining notes are on the crystal's structure and ground state.", "Another structure of this formula, one from Alexandria in space group I-43m, lies 32 meV per atom below the crystal."]}, "run_times": {"this_property": ["Our DFT code, r²SCAN single point with Bader charges (11 atoms, 560 k-points): 18 s on 16 vCPUs (AMD EPYC)."]}}